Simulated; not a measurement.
{"formula": "WCl6", "space_group": "R-3", "property": "relaxed structure and ground state", "method": {"name": "PBE", "program": "dft", "in_general": "The crystal is relaxed with density functional theory in a plane-wave PAW code, using PBE, a GGA functional, with spin. DFT starts from a learned potential's guess (PET-MAD or PET-OMat) where that lies near the starting structure, and from the starting structure too where the guess goes far. A few collinear magnetic orders are tried wherever a moment survives, and the relaxation keeps the starting symmetry unless such an order lowers it. All this is at 0 K, for perfectly ordered crystals, without zero-point energy, spin–orbit coupling, a Hubbard U or long-range dispersion forces."}, "caution": "Some of these results are doubtful; see the notes after them.", "values": {"volume_Å3_per_atom": 35.46, "density_g_per_cm3": 2.65, "formation_energy_eV_per_atom": -0.925, "band_gap_eV": 1.89, "least_direct_gap_eV": 1.93, "magnetic_order": "none"}, "structure": {"cell": {"a": 6.887, "c": 18.127}, "sites": [["W", "3a", 0, 0, 0], ["Cl", "18f", 0.0213, 0.2834, 0.0734]], "relaxed_in": "PBE", "starting_structure": "a measured one from the Crystallography Open Database", "before_relaxation": {"space_group": "R-3", "cell": {"a": 6.088, "c": 16.68}, "sites": [["W", "3a", 0, 0, 0], ["Cl", "18f", 0, 0.295, 0.08]]}}, "measured": ["Measured at an unlisted temperature: a = 6.088 Å and c = 16.680 Å (Recueil des Travaux Chimiques des Pays-Bas et de la Belgique 62, 197, 1943; COD 1537510). Cells that old were often given in kX units, and so may be 0.2% too short. The relaxed volume is 39.1% larger. In the measured cell, the relaxed fractional coordinates put every atom within 0.21 Å of its measured place. One W atom's 6 nearest Cl in the measured crystal lie at a mean of 2.24 Å, and in the relaxed one the same atoms lie at a mean of 2.31 Å. Either the calculation or the measurement may be at fault, since published coordinates are often much less sure than the cell."], "notes_on_the_results": {"notes": ["Relaxed WCl₆: space group R-3, 7 atoms in the primitive cell, 35.46 Å³ per atom, 2.65 g/cm³", "Neighbours: W has 6 Cl at 2.31 Å [WCl₆ octahedron]. Cl has 1 W at 2.31 Å.", "The strongest bonds, judged by their lengths, form separate WCl₆ groups, and the shortest contact between those is Cl–Cl at 4.07 Å.", "Formation energy: −0.925 eV per atom, from bcc W (space group Im-3m) and Cl₂ molecules.", "Magnetism: no moments survive from a start with parallel spins.", "Band gap (PBE): 1.89 eV, indirect, from the zone-boundary point k = (0, 0.5, 1) to Γ. The least direct gap is 1.93 eV, at the zone-boundary point k = (0, 0.5, 1). Here k is in the reciprocal axes of the conventional cell."], "on_the_method": {"caveats": ["Its layers, chains or molecules are all but unbound in this functional, so its volume probably depends on where the relaxation stopped."]}}, "run_times": {"this_calculation": ["PBE single point (7 atoms, 4×4×4 k-mesh, spin-polarised): 4 s on 4 vCPUs (AMD EPYC).", "PBE relaxation, 3 runs (7 atoms): from 4 s (50 k-points, 2 steps) to 9 s (4×4×4 k-mesh, 10 steps) on 4 vCPUs (AMD EPYC), summing to 19 s.", "PBE single point with band energies, 2 runs (7 atoms, 50 k-points): 4 s (bands at 10 k-points) and 5 s (bands at 41 k-points) on 4 vCPUs (AMD EPYC).", "Together these used 2.1 vCPU-minutes."]}}